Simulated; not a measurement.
{"formula": "RbLiCo2Br8", "space_group": "P-1", "property": "effective masses", "method": {"name": "r²SCAN+U+rVV10 without spin–orbit coupling or phonons, as the bare bands' conductivity masses, averaged over each edge's carriers at 300 K", "program": "The DFT code and BoltzTraP2 26.3.1"}, "notes": ["A carrier's mass is the harmonic mean over directions.", "The distance to the next band is the least at one k-point, among the states within 0.1 eV of the edge.", "The moments are held in their order, which a real crystal may have lost at 300 K. Another order, even of nearly the same energy, can halve or double a heavy mass.", "These masses can depend strongly on the U, and with the same U two codes differed by a quarter in one of our tests. Real carriers in such a crystal may hop as small polarons, which are left out.", "The remaining notes are on the crystal's structure and ground state.", "In our tests on five chlorides and bromides, the gap in r²SCAN with a U was up to 1.5 eV too narrow.", "r²SCAN+U+rVV10 can choose the wrong magnetic order, or give one to a crystal that really has none.", "With a U, an order of the d orbitals can distort a crystal far more than it really does."], "caution": "Some of these results are doubtful; see the notes after them.", "values": {"electron_mass_mₑ": 16, "electron_masses_by_direction_mₑ": {"along a": 7.4, "at 23° from the normal to the ac plane": 34, "at 5° from [01−1]": 48}, "electron_density_of_states_mass_mₑ": 12, "effective_density_of_conduction_states_at_300_K_per_cm3": 1.1e+21, "distance_to_the_next_conduction_band_of_its_spin_eV": 0.01, "hole_mass_mₑ": 5.0, "hole_masses_by_direction_mₑ": {"at 6° from the normal to the ab plane": 3.2, "at 6° from [110]": 5.9, "along [1−10]": 8.7}, "hole_density_of_states_mass_mₑ": 7.7, "effective_density_of_valence_states_at_300_K_per_cm3": 5.4e+20, "distance_to_the_next_valence_band_of_its_spin_eV": 0.0}, "structure": {"cell": {"a": 6.472, "b": 6.614, "c": 9.934, "alpha": 91.54, "beta": 106.73, "gamma": 118.9}, "sites": [["Rb", "1a", 0, 0, 0], ["Li", "1g", 0, 0.5, 0.5], ["Co", "2i", 0.4947, 0.2486, 0.746], ["Br", "2i", 0.1036, 0.2188, 0.6712], ["Br", "2i", 0.223, 0.4305, 0.3257], ["Br", "2i", 0.3369, 0.6758, 0.0053], ["Br", "2i", 0.4439, 0.8863, 0.6699]], "relaxed_in": "r²SCAN+U+rVV10 (U = 2.3 eV on Co)", "starting_structure": "a calculated one from the Alexandria database"}, "ground_state": {"method": "r²SCAN+U+rVV10", "program": "dft", "energy_above_hull_meV_per_atom": 137, "magnetic_order": "antiferromagnetic"}, "notes_on_the_results": {"notes": ["The gap of these bands, 0.91 eV, is well under HSE06's, 1.97, but HSE06 can overstate the gaps of such compounds, so either may be the nearer.", "The magnetic cell is twice as large as the crystal's primitive cell. That folds the bands, so the next band can be the same one, brought from another wavevector.", "The remaining notes are on the crystal's structure and ground state.", "The crystal's relaxation began in space group R-3 with 12 atoms in the primitive cell, and didn't keep that symmetry."], "on_the_method": {"known_error": "We have no test on magnets or on bands as narrow as its electrons' and holes', whose masses depend strongly on the functional and the U, and whose real carriers often hop as small polarons."}}, "run_times": {"this_property": ["r²SCAN+U+rVV10 single point with band energies, 6 runs (24 atoms, 60 k-points, spin-polarised): from 59 s (bands at 2 k-points) to 5.7 min (bands at 286 k-points) on 16 vCPUs, summing to 19 min.", "BoltzTraP2, band interpolation and Boltzmann transport (24 atoms, 26 bands, 494 irreducible k-points): 10 s on 4 vCPUs (Intel Xeon).", "Together these used 5.2 vCPU-hours."]}}